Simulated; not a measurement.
{"formula": "SrAg2Ga6", "space_group": "Immm", "property": "optical response and colour of a metal", "method": {"name": "r²SCAN", "program": "dft", "known_error": "In our tests on 21 metals, its reflectance near 633 nm missed the measured one by 4 percentage points in the median, but by 19 to 28 in copper, TiN and AuAl₂, and in an earlier test by 38 in VN."}, "notes": ["The spectrum is that of independent particles, without local fields or spin–orbit coupling. The free electrons' damping isn't calculated, but taken as 0.1 eV. The transitions between bands are smeared by 0.1 eV, and their lifetimes, which would smooth peaks and dips, are left out.", "A reflectance is a flat surface's at normal incidence, and the colour is that of its mirror reflection in daylight. They and ε are means over polarisations. The film is free-standing and has that mean ε, and the sunlight is AM1.5G. The sphere is far smaller than the wavelength, and a value for a range is a mean over photon energy.", "r²SCAN puts the filled d bands of Ag too high, so any transitions from them begin too low, in a true metal by some tenths of an eV.", "The lowest plasmon is taken as the first energy at which ε₁ rises through zero with an ε₂ under 2, or under 5 if that zero is sharp. The strongest peak of energy loss can lie far higher. Over 8 eV ε₁ often grazes zero, so the plasmon can be many eV wide, and another zero could have counted. Its energy hasn't been tested against measurement."], "values": {"unscreened_plasma_energy_of_free_electrons_eV": 4.71, "least_unscreened_plasma_energy_over_polarisations_eV": 4.37, "polarisation_of_plasmon_and_onset": "along a", "lowest_plasmon_eV": 12.68, "interband_onset_eV": null, "reflectance_percent": {"450 nm": 59, "550 nm": 62, "633 nm": 61, "650 nm": 61}, "permittivity_at_633_nm": {"ε1": -2.0, "ε2": 32}, "interband_ε2": {"0.5 eV": 35, "0.75 eV": 32, "1 eV": 28, "1.25 eV": 23, "1.5 eV": 25, "2 eV": 31, "3 eV": 19, "5 eV": 4.4}, "plasmonic_quality_−ε1/ε2_at_633_nm": 0.06, "colour_CIELAB": {"L*": 83, "a*": -1, "b*": 2, "C*": 2}, "sunlight_absorbed_by_an_opaque_piece_percent": 39, "daylight_through_a_10_nm_film_percent": 15, "width_of_hyperbolic_range_eV": 0.0, "absorption_of_a_small_sphere_in_water_um2_per_um3": {"400 to 700 nm": 11, "700 to 1350 nm": 5.1}, "mean_interband_ε2_from_800_to_2500_nm": 27}, "structure": {"cell": {"a": 4.3, "b": 7.348, "c": 11.755}, "sites": [["Sr", "2a", 0, 0, 0], ["Ag", "4j", 0.5, 0, 0.3842], ["Ga", "4h", 0, 0.1698, 0.5], ["Ga", "8l", 0, 0.3083, 0.3034]], "relaxed_in": "r²SCAN", "starting_structure": "a calculated one from the Alexandria database"}, "ground_state": {"method": "r²SCAN", "program": "dft", "energy_above_hull_meV_per_atom": 100, "magnetic_order": "none"}, "notes_on_the_results": {"notes": ["The free electrons' plasma energy is 4.71 eV (5.0 along a, 4.4 along b and 4.7 along c). The plasmon is given for light polarised along a, where the crystal conducts best. That polarisation's ε₁ first rises through zero at 1.39 eV, but with an ε₂ of 9.5 that is too damped to count as a plasmon. The lowest zero that is sharp, or has little loss, is the plasmon at 12.68 eV.", "Up to 8 eV, the mean ε₂ of the transitions between bands has a local peak of 35 at 1.8 eV. For light polarised along a, the ε₂ of the transitions between bands is already over 1 at 0.3 eV, the lowest energy that is looked at, so no onset is given. A clear window, in which it stays under 1 just above the plasmon, is looked for only where the plasmon lies under 5 eV.", "At 633 nm, by axis, ε is 6.2 + 22i along a, −5.2 + 38i along b and −7.1 + 37i along c. Depending on the polarisation, it reflects 51% along a, 66% along b and 66% along c, a contrast of 15 points.", "Between 0.5 and 5 eV, a small sphere of it in water absorbs with its most prominent peak at 1.37 eV, where its cross-section for each volume is 7.1 μm² per μm³ and ε is −1.0 + 9.9i for the polarisation that absorbs most. By 5 eV that cross-section has risen further, to 109. The sphere's plasmon needs ε₁ near −3.5 and a small ε₂.", "From 1.73 eV to 2.95 eV, ε₁ is negative for one polarisation and positive for another, and that is the widest of several such stretches. But to count as hyperbolic it has to be larger in size than ε₂ in both, and no such range is 0.05 eV wide. Within that stretch it comes nearest at 2.76 eV, where ε is 7.8 + 18i along a, −7.6 + 16i along b and −13 + 18i along c."]}, "run_times": {"this_property": ["r²SCAN single point with independent-particle optics (9 atoms, 320 k-points, 80-point k-mesh for the optics, 124 bands, k·p interpolation between the k-points): 1.9 min on 4 vCPUs (Intel Xeon)."]}}